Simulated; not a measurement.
{"step": "RuF3* → RuF2* + F*", "face": "CsCl-type RuSi(110)", "about": "Part of a network of reactions for the thermal atomic layer deposition of RuSi on itself. The slab was cut from the crystal at rev-vdW-DF2's lattice (a = 2.931 Å), and is 6.3 Å thick, with its lowest 50% of atoms held and Ru and Si outermost. In rev-vdW-DF2 it had the lowest surface energy of 8 endings of 5 low-index faces that aren't polar, each in its smallest cell, at chemical potentials midway between those of the film's equilibria with its two neighbouring solids. In rev-vdW-DF2's tests of this slab with Cl, CO and an adatom, a finer k-mesh than the energies' moved an energy of adsorption by up to 0.03 eV (1.5%), a wider cell (where the site was the same) by 0.02 eV (1.1%), and more held layers by 0.04 eV (2.2%), where the percentages are of those energies' mean size. The film is taken to be this form of the crystal, though it may grow in another, or be amorphous.", "method": "Plane-wave PAW DFT in our DFT code. rev-vdW-DF2 made the structures and vibrations, from starts that learned potentials proposed, and r²SCAN+rVV10, optB88-vdW and RPBE are single points on those structures. optB88-vdW is close kin to rev-vdW-DF2, so their agreement shows little, and RPBE has no dispersion, so it binds large fragments too weakly. A star marks what is adsorbed. Each fragment is alone in its cell on a clean face, where a film that grows is crowded and rough. Energies are electronic, with no zero-point energy unless they say so. The slab is Ru32Si32, with its lowest 32 atoms held, in a cell of 0.97 nm² by 22.5 Å, with a dipole correction. Its k-mesh is 2×2 shifted for structures and 3×3 for energies, which are extrapolated from a Gaussian smearing of 0.2 eV. Each energy had a search for lower electronic states. rev-vdW-DF2's also tested for a magnet, and the other methods have spin only where it found one. Wavenumbers are with the slab held still, so by the reduced mass the stretch of a bond to one of its atoms is too low, by up to about half where that atom is much the lighter. Reactants and products are each at their lowest found, and apart, from runs that aren't among those timed here. Atoms count as bonded within 1.22 times the sum of their covalent radii plus 0.1 Å, and hollows of different stacking aren't told apart.", "search": "The learned potential PET-MAD began 18 scans and 40 guesses with the bonds half made, and refined the lowest, which it also tried at 24 other places. Another learned potential climbed from 32 copies of the lowest tops. DFT tried 3 of the lowest paths, and a lower one may exist. Moves between sites and conformers are taken to be faster than the step. One calculator jumped between all these structures, which is the likely cause of any warning on its trajectory's energy.", "known_errors": ["Against 15 barriers of small molecules on Ru, Rh, Ir and NiAl, derived from measurements (three are those of functionals that match molecular beams, one of them RPBE), the mean absolute error was 0.41 eV (46% of the mean size) in rev-vdW-DF2, 0.50 (55%) in r²SCAN+rVV10, 0.35 (39%) in optB88-vdW and 0.16 (18%) in RPBE. On average rev-vdW-DF2 put the 7 from the gas 0.56 eV (77%) too low, the 5 splittings on the surface 0.29 eV (31%) too low and the 3 recombinations 0.28 eV (22%) too high. In rev-vdW-DF2, 29 differences between them of over 0.2 eV (0.87 on average) were 58% off, and 86% had the right sign. So rev-vdW-DF2 missed our pass mark (0.2 eV and 25%, with differences under 50% off and 85% right in sign). RPBE met it. Trends between faces are barely tested. No measured case had a halogen, a precursor or a large ligand, or was on Mo or a silicide.", "In all 26 whole reactions that were checked against tabulated enthalpies (of metal halides, carbonyls and RuO₄), all four methods put the way from the gaseous precursor to the film too far uphill, by a mean 1.6 to 1.9 eV a molecule (47% to 57% of the mean size). Their spread doesn't show this error, and how it's shared among the steps is unknown.", "A random 162 steps were searched again on PET-MAD alone, about three times as hard and from another seed. In rev-vdW-DF2 its top was over 0.1 eV lower (about 14% of a typical barrier) in 24, and that much higher in 11. Only 10 of the lower ones were converged saddles that lead to the products, and those were at most 0.5 eV lower.", "As a test of the program alone, VASP made r²SCAN+rVV10 single points on the same structures for 1099 steps of smaller fragments without spin. Its barriers differed from our DFT code's by a mean 0.004 eV (0.6% of their mean size), and by at most 0.03."], "outcome": "The top is a saddle that was converged on DFT's forces, with a negative curvature along its mode. DFT relaxations from its two sides gave the structures before and after it. Those could stop at 0.05 eV/Å, so either may be a shelf and no true minimum.", "top_above_the_reactants_eV": {"rev-vdW-DF2": 0.28, "r²SCAN+rVV10": 0.47, "optB88-vdW": 0.22, "RPBE": 0.18, "range": "0.29 eV, 101% of their mean size (0.25 eV without RPBE)"}, "reaction_energy_eV": {"rev-vdW-DF2": -0.41, "r²SCAN+rVV10": -0.35, "optB88-vdW": -0.52, "RPBE": -0.44, "range": "0.17 eV, 40% of their mean size (0.17 eV without RPBE)", "signs": "agree"}, "rates": {"about": "By transition-state theory, at kT/h over the highest in free energy of the top and the two sides, with no tunnelling, diffusion or count of equivalent paths. Where two fragments meet, a constant is per site, and is to be multiplied by both coverages. The adsorbate's atoms vibrate harmonically on a rigid slab, with imaginary modes and those under 50 cm⁻¹ raised to that, which understates the entropy of what is loosely bound.", "°C": [200, 300, 400], "forward": {"rev-vdW-DF2_zero_point_change_to_the_top_eV": -0.03, "rev-vdW-DF2_prefactor_over_the_top_at_300_°C_per_s": "1.6e+13", "log10_rate_constant_per_s": {"rev-vdW-DF2": [10.5, 11.0, 11.3], "r²SCAN+rVV10": [8.5, 9.3, 9.9], "optB88-vdW": [11.1, 11.5, 11.8], "RPBE": [11.6, 11.9, 12.1], "range": [3.1, 2.6, 2.2], "range_without_RPBE": [2.6, 2.2, 1.9]}}, "backward": {"rev-vdW-DF2_zero_point_change_to_the_top_eV": -0.01, "rev-vdW-DF2_prefactor_over_the_top_at_300_°C_per_s": "6.3e+12", "log10_rate_constant_per_s": {"rev-vdW-DF2": [5.5, 6.8, 7.7], "r²SCAN+rVV10": [4.1, 5.7, 6.7], "optB88-vdW": [5.0, 6.3, 7.3], "RPBE": [6.3, 7.5, 8.3], "range": [2.2, 1.8, 1.6], "range_without_RPBE": [1.4, 1.1, 1.0]}}}, "in_rev-vdW-DF2": {"apart": {"RuF3*": "Ru to 2 Ru and 2 Si; F to 1 Ru (×2)", "RuF2*": "Ru to 2 Ru and 2 Si; F to 1 Ru (×2)", "F*": "F to 1 Si"}, "along_the_path": {"before": {"eV_against_the_top_on_the_structures_mesh": -0.08, "parting_Ru1–F2_Å": 2.26, "bonded": "Ru to 2 Ru and 1 Si; F to 1 Si; F to 1 Ru"}, "top": {"eV_against_the_top_on_the_structures_mesh": 0.0, "parting_Ru1–F2_Å": 2.77, "bonded": "Ru to 2 Ru and 1 Si; F to 1 Si; F to 1 Ru"}, "after": {"eV_against_the_top_on_the_structures_mesh": -0.03, "parting_Ru1–F2_Å": 3.2, "bonded": "Ru to 2 Ru and 1 Si; F to 1 Si; F to 1 Ru"}}, "at_the_top": {"bonds_to_the_slab_Å": {"Ru1–Si(s)": [2.28], "Ru1–Ru(s)": [2.41, 2.76], "F2–Si(s)": [1.65], "F4–Ru(s)": [2.18]}, "own_bonds_Å": {"Ru1–F3": 1.88, "Ru1–F4": 1.98}, "bader_charge_e": -1.52, "bader_charges_e": {"Ru1": 0.47, "F2": -0.86, "F3": -0.55, "F4": -0.58}, "work_function_eV": {"clean": 5.14, "with_it": 6.13}, "d_band_centre_of_the_bonded_atoms_when_clean_eV": -1.33, "largest_move_of_a_slab_atom_Å": 0.52, "wavenumbers_cm-1": "61i 67 81 98 132 162 174 193 281 462 576 608", "structure_Å": "Ru1 0.00 0.00 1.79; F2 -0.57 -2.68 2.16; F3 0.20 -0.47 3.59; F4 0.11 1.94 2.14; Si(s) 1.32 -0.47 -0.02; Ru(s) 0.18 2.06 -0.04; Ru(s) -1.49 -0.37 -0.06; Si(s) -0.61 -2.81 0.52"}}, "run_times": ["a search for a fragment's poses with the learned potential PET-MAD (68 atoms): 811 s on 16 vCPUs (Intel Xeon).", "a search for a step's saddles with the learned potential PET-MAD (68 atoms): 786 s on 16 vCPUs (Intel Xeon).", "rev-vdW-DF2 search for a saddle and its ends in our DFT code, with the learned potential PET-MAD choosing the steps, 2 runs (68 atoms): 418 to 760 s each on 16 vCPUs (AMD EPYC, Intel Xeon).", "rev-vdW-DF2 relaxation of a slab in our DFT code (64 atoms): 22 s on 16 vCPUs (AMD EPYC).", "rev-vdW-DF2 single point on a slab in our DFT code, with a search for lower electronic states, 3 runs (64 to 68 atoms): 13 to 282 s each on 16 vCPUs (AMD EPYC).", "r²SCAN+rVV10 single point on a slab in our DFT code, with a search for lower electronic states, 2 runs (64 to 68 atoms): 57 to 97 s each on 16 vCPUs (AMD EPYC).", "optB88-vdW single point on a slab in our DFT code, with a search for lower electronic states, 2 runs (64 to 68 atoms): 25 to 44 s each on 16 vCPUs (AMD EPYC).", "RPBE single point on a slab in our DFT code, with a search for lower electronic states, 2 runs (64 to 68 atoms): 15 to 50 s each on 16 vCPUs (AMD EPYC).", "searches for saddles and their ends with a learned potential, and not DFT (68 atoms): 26 s on one shared H100.", "rev-vdW-DF2 force constants of an adsorbate by finite differences in our DFT code (68 atoms): 582 s on 16 vCPUs (Intel Xeon)."]}